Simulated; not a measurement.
{"material": "amorphous Si₀.₇Nd₀.₃O₁.₈₅ on 4H-SiC", "family": "amorphous insulators on GaN and silicon carbide", "design": {"channel": "4H-SiC", "host": "Si", "guest": "Nd", "share": 0.3, "nitrogen": 0}, "what": "one cell of amorphous Si₀.₇Nd₀.₃O₁.₈₅", "formula": "Nd12O74Si28", "method": "Quenched from the melt with the learned potential PET-MAD, which also gave the vibrations, and relaxed with its cell in r²SCAN (our DFT code). The gap with vibrations is from one snapshot, so its difference from the gap at rest is noisy. A gap is at Γ. It passes over one filled level for every 20 anions, and up to as many empty ones that are spread over fewer than ten atoms. The optical permittivity is from r²SCAN in VASP.", "check_against_measurements": {"summary": "Barriers for holes were compared with 18 photoemission values from three groups, mostly of simple oxides on GaN. A change of insulator within one group's values was 0.63 eV off, against 1.03 eV for predicting no change, but among the metal oxides alone it was hardly better than predicting no change. Barriers for electrons failed the same check (1.6 eV off, no better than no change), and oxynitrides, the interface's own dipole and the other properties are unchecked.", "properties": {"barrier for holes": {"bar": "missed, with an error in a change of 0.63 eV, where 0.5 was allowed and predicting no change gives 1.03", "least_change_taken_as_resolved": "0.65 eV"}}, "failed": {"barrier for electrons": "an error in a change of 1.63 eV, against a bar of 0.50 and 1.60 for predicting no change"}}, "known_limit": "Against 12 measured cases on GaN and SiC, ten of this method's conduction edges were within about 0.8 eV, as often high as low. MgO's was about 3 eV too low, and that of an oxide of Al and Ti 1.5 eV too high. So a change in the barrier for electrons between insulators was no better than predicting none. Where our DFT code holds a lanthanide's 4f shell in the core, it uses pslibrary's PAW files with an added f projector. That projector was set by agreement with VASP, so a repeat in VASP isn't wholly independent.", "caveats": ["The learned potential treated Nd as La. DFT has Nd with its 4f shell in the core, so the edges leave out any 4f levels.", "By our own rule, a cell is partly crystallised if its cations' strongest Bragg peak is over half a perfect crystal's. Glassy ones have 0.15 to 0.4 of it, and some lie between.", "The hybrid's gaps of these glasses can miss those of real films by about 2 eV either way. Silica's is 9.9 eV against a measured 8.9 (Afanas'ev and Stesmans, 2000), and MgO's barriers on GaN are 2.3 eV for holes and 0.1 for electrons, against a measured 1.2 and 2.8 (Supardan and colleagues, 2019)."], "quench_ps": 13.8, "partly_crystallised": false, "density_g_cm3": 3.55, "optical_permittivity_zz": 2.594, "gap_ev": {"r2scan": 4.918, "hse06": 5.972, "dielectric_dependent_pbe0": 8.033, "dielectric_dependent_pbe0_with_vibrations": 7.842}, "cations": {"Nd": {"anions_around": 6.333, "median_bond_angstrom": 2.427}, "Si": {"anions_around": 4.0, "median_bond_angstrom": 1.625}}, "largest_force_left_ev_angstrom": 0.025, "structure_from_learned_potential": {"lattice_angstrom": [[12.019, 0.0, 0.0], [0.0, 12.019, 0.0], [0.0, 0.0, 12.019]], "sites_fractional": [["O", 0.0216, 0.4669, 0.1663], ["O", 0.7635, 0.8084, 0.4366], ["O", 0.9331, 0.3561, 0.5524], ["O", 0.6464, 0.1055, 0.705], ["Si", 0.1817, 0.9978, 0.6931], ["Si", 0.7558, 0.6964, 0.5143], ["Nd", 0.5908, 0.5561, 0.6582], ["Si", 0.9006, 0.2969, 0.4358], ["O", 0.4063, 0.09, 0.0386], ["O", 0.4008, 0.5459, 0.7931], ["O", 0.1735, 0.8927, 0.611], ["Si", 0.0505, 0.4516, 0.815], ["O", 0.3779, 0.9182, 0.5514], ["O", 0.0263, 0.5657, 0.3691], ["O", 0.943, 0.8439, 0.7271], ["Si", 0.2423, 0.3157, 0.8582], ["Nd", 0.2894, 0.6341, 0.6639], ["O", 0.2627, 0.5072, 0.25], ["O", 0.2776, 0.7297, 0.4822], ["Nd", 0.2814, 0.9814, 0.1308], ["O", 0.4118, 0.4761, 0.5717], ["Si", 0.1184, 0.1579, 0.0458], ["O", 0.4616, 0.9561, 0.865], ["Si", 0.7686, 0.1459, 0.7418], ["O", 0.3341, 0.7814, 0.7711], ["O", 0.784, 0.1791, 0.8712], ["Si", 0.3455, 0.8883, 0.8459], ["O", 0.203, 0.171, 0.1517], ["O", 0.6552, 0.6235, 0.0673], ["O", 0.9427, 0.9744, 0.537], ["O", 0.5688, 0.9076, 0.6381], ["O", 0.9679, 0.3577, 0.3382], ["O", 0.2514, 0.9793, 0.8051], ["Si", 0.88, 0.0435, 0.4396], ["O", 0.3746, 0.2541, 0.5608], ["O", 0.671, 0.6056, 0.4641], ["O", 0.3046, 0.4084, 0.9385], ["O", 0.3658, 0.3579, 0.3801], ["O", 0.0109, 0.2336, 0.0671], ["Si", 0.7431, 0.1148, 0.9857], ["Si", 0.2355, 0.7405, 0.0155], ["Si", 0.8587, 0.3735, 0.6655], ["O", 0.3947, 0.3596, 0.1643], ["Si", 0.8357, 0.8362, 0.3235], ["O", 0.6877, 0.4174, 0.9999], ["O", 0.6257, 0.381, 0.2572], ["O", 0.8458, 0.0393, 0.7205], ["O", 0.4703, 0.7078, 0.614], ["Si", 0.959, 0.4831, 0.2837], ["O", 0.5471, 0.9215, 0.0615], ["Si", 0.3774, 0.527, 0.9215], ["Si", 0.9445, 0.9638, 0.6712], ["Si", 0.643, 0.3119, 0.3695], ["O", 0.9398, 0.38, 0.7748], ["O", 0.2356, 0.1097, 0.6314], ["O", 0.9476, 0.7616, 0.3312], ["O", 0.6054, 0.1083, 0.9615], ["Si", 0.4811, 0.8307, 0.5639], ["Nd", 0.3267, 0.0466, 0.4382], ["O", 0.8524, 0.7618, 0.9276], ["Si", 0.5538, 0.0405, 0.6366], ["Si", 0.6296, 0.5366, 0.9684], ["O", 0.0748, 0.743, 0.5026], ["Nd", 0.1825, 0.388, 0.1137], ["O", 0.4945, 0.501, 0.9844], ["O", 0.7682, 0.7955, 0.2176], ["O", 0.622, 0.9676, 0.3166], ["Si", 0.3463, 0.1827, 0.6713], ["O", 0.3338, 0.2528, 0.7827], ["O", 0.4656, 0.5401, 0.295], ["O", 0.8017, 0.9957, 0.9977], ["Si", 0.524, 0.873, 0.3113], ["Nd", 0.6565, 0.5951, 0.2661], ["O", 0.6599, 0.585, 0.8475], ["O", 0.1144, 0.759, 0.9662], ["Nd", 0.5625, 0.2912, 0.0889], ["O", 0.109, 0.0271, 0.0205], ["O", 0.4406, 0.0916, 0.6869], ["O", 0.7501, 0.0671, 0.4709], ["O", 0.6129, 0.1827, 0.3317], ["Si", 0.6358, 0.07, 0.4019], ["Nd", 0.8656, 0.6591, 0.7658], ["Si", 0.9844, 0.678, 0.4294], ["Nd", 0.7016, 0.8144, 0.0418], ["Nd", 0.9817, 0.8947, 0.9266], ["Si", 0.3793, 0.4395, 0.2707], ["O", 0.1845, 0.2298, 0.9428], ["O", 0.9354, 0.1654, 0.4284], ["O", 0.7786, 0.4788, 0.6675], ["O", 0.407, 0.9431, 0.2932], ["Nd", 0.8827, 0.3697, 0.0451], ["O", 0.8334, 0.5142, 0.2536], ["O", 0.5617, 0.3469, 0.4744], ["Si", 0.1817, 0.8256, 0.4915], ["O", 0.5263, 0.7648, 0.2341], ["O", 0.0468, 0.4426, 0.9491], ["O", 0.3114, 0.851, 0.9734], ["O", 0.1623, 0.3811, 0.773], ["O", 0.5417, 0.0734, 0.5012], ["Nd", 0.3392, 0.6904, 0.2983], ["O", 0.3002, 0.6218, 0.9835], ["O", 0.051, 0.5718, 0.7577], ["O", 0.7505, 0.2091, 0.0813], ["O", 0.7927, 0.2551, 0.6704], ["Si", 0.4281, 0.3669, 0.4996], ["O", 0.0546, 0.027, 0.7261], ["O", 0.1926, 0.9174, 0.3942], ["Si", 0.504, 0.0171, 0.9815], ["O", 0.7677, 0.3109, 0.4176], ["O", 0.8852, 0.6496, 0.5164], ["O", 0.5216, 0.8156, 0.4352], ["O", 0.8763, 0.9669, 0.3288], ["O", 0.7226, 0.7131, 0.6426], ["O", 0.247, 0.7657, 0.1481]]}, "structure_after_r2scan": {"lattice_angstrom": [[12.516, 0.107, -0.411], [0.107, 11.499, -0.202], [-0.411, -0.202, 12.048]], "sites_fractional": [["O", 0.9823, 0.4161, 0.1721], ["O", 0.7449, 0.7763, 0.3849], ["O", 0.9248, 0.3406, 0.5886], ["O", 0.6749, 0.094, 0.7079], ["Si", 0.1944, 0.9929, 0.683], ["Si", 0.76, 0.6838, 0.4867], ["Nd", 0.6151, 0.5559, 0.6403], ["Si", 0.8859, 0.2985, 0.4626], ["O", 0.4629, 0.0777, 0.0909], ["O", 0.3269, 0.5436, 0.8073], ["O", 0.1937, 0.8676, 0.6164], ["Si", 0.0433, 0.453, 0.8336], ["O", 0.3873, 0.9168, 0.5545], ["O", 0.024, 0.5656, 0.3445], ["O", 0.9613, 0.8904, 0.7478], ["Si", 0.2335, 0.3074, 0.8623], ["Nd", 0.323, 0.6513, 0.6584], ["O", 0.2711, 0.4976, 0.2353], ["O", 0.2743, 0.7223, 0.4625], ["Nd", 0.2991, 0.9985, 0.1293], ["O", 0.4253, 0.4843, 0.5883], ["Si", 0.1214, 0.1484, 0.027], ["O", 0.4294, 0.003, 0.8856], ["Si", 0.7776, 0.1657, 0.7509], ["O", 0.3732, 0.795, 0.7782], ["O", 0.7932, 0.1745, 0.8856], ["Si", 0.3439, 0.9002, 0.8563], ["O", 0.1984, 0.184, 0.1391], ["O", 0.6422, 0.6041, 0.0541], ["O", 0.9213, 0.9598, 0.5388], ["O", 0.5755, 0.9125, 0.6477], ["O", 0.9399, 0.3698, 0.372], ["O", 0.236, 0.9709, 0.8083], ["Si", 0.8612, 0.0375, 0.4425], ["O", 0.3788, 0.2579, 0.5647], ["O", 0.682, 0.5775, 0.4523], ["O", 0.2812, 0.4004, 0.96], ["O", 0.3682, 0.3658, 0.3867], ["O", 0.0104, 0.2179, 0.0243], ["Si", 0.7524, 0.1001, 0.9917], ["Si", 0.2364, 0.7499, 0.0239], ["Si", 0.8551, 0.387, 0.6911], ["O", 0.418, 0.3338, 0.1776], ["Si", 0.8214, 0.8306, 0.2928], ["O", 0.6621, 0.3863, 0.9947], ["O", 0.6353, 0.392, 0.2719], ["O", 0.8832, 0.1047, 0.706], ["O", 0.4893, 0.7062, 0.6108], ["Si", 0.9349, 0.4743, 0.2833], ["O", 0.5671, 0.8836, 0.0072], ["Si", 0.3496, 0.5209, 0.9347], ["Si", 0.9592, 0.9984, 0.6669], ["Si", 0.6423, 0.3276, 0.3869], ["O", 0.9275, 0.3796, 0.8099], ["O", 0.2685, 0.0969, 0.6346], ["O", 0.9382, 0.769, 0.3094], ["O", 0.6193, 0.1001, 0.9681], ["Si", 0.493, 0.8351, 0.5656], ["Nd", 0.3299, 0.0542, 0.4465], ["O", 0.8621, 0.742, 0.8948], ["Si", 0.5674, 0.0512, 0.6433], ["Si", 0.6018, 0.5083, 0.9576], ["O", 0.0744, 0.7508, 0.4799], ["Nd", 0.1548, 0.3911, 0.1175], ["O", 0.4724, 0.4884, 0.9742], ["O", 0.7632, 0.7979, 0.1763], ["O", 0.6066, 0.9735, 0.3154], ["Si", 0.3625, 0.1896, 0.6795], ["O", 0.3291, 0.2656, 0.7843], ["O", 0.4654, 0.5399, 0.2925], ["O", 0.8085, 0.974, 0.9909], ["Si", 0.5144, 0.8758, 0.3156], ["Nd", 0.6451, 0.6012, 0.2523], ["O", 0.6208, 0.5537, 0.8354], ["O", 0.1197, 0.754, 0.9656], ["Nd", 0.5774, 0.2642, 0.1176], ["O", 0.1225, 0.009, 0.0219], ["O", 0.4726, 0.1198, 0.7037], ["O", 0.74, 0.0637, 0.4781], ["O", 0.61, 0.1938, 0.3398], ["Si", 0.6275, 0.0756, 0.4084], ["Nd", 0.8969, 0.6907, 0.7201], ["Si", 0.9829, 0.6837, 0.4052], ["Nd", 0.7131, 0.7746, 0.9949], ["Nd", 0.9821, 0.885, 0.9431], ["Si", 0.3863, 0.4303, 0.2674], ["O", 0.1916, 0.1986, 0.9265], ["O", 0.9177, 0.162, 0.4395], ["O", 0.8022, 0.5123, 0.6764], ["O", 0.3988, 0.9479, 0.3011], ["Nd", 0.8716, 0.3458, 0.0153], ["O", 0.8224, 0.5356, 0.2567], ["O", 0.561, 0.3591, 0.4869], ["Si", 0.1847, 0.8236, 0.4834], ["O", 0.5094, 0.7654, 0.2328], ["O", 0.0503, 0.4583, 0.9673], ["O", 0.3126, 0.8558, 0.9786], ["O", 0.1384, 0.3669, 0.7876], ["O", 0.5434, 0.0823, 0.5083], ["Nd", 0.3396, 0.6891, 0.2873], ["O", 0.3013, 0.6242, 0.0166], ["O", 0.0337, 0.5661, 0.7616], ["O", 0.7707, 0.1942, 0.0933], ["O", 0.7596, 0.2948, 0.7048], ["Si", 0.4315, 0.3729, 0.5077], ["O", 0.0779, 0.0529, 0.6709], ["O", 0.1907, 0.9365, 0.4097], ["Si", 0.5212, 0.01, 0.9895], ["O", 0.7573, 0.3173, 0.4527], ["O", 0.8919, 0.6576, 0.4933], ["O", 0.5286, 0.8195, 0.4383], ["O", 0.8475, 0.9676, 0.3244], ["O", 0.7337, 0.7252, 0.6106], ["O", 0.246, 0.7951, 0.1541]]}, "run_times": ["r²SCAN and HSE06 on the channel's crystal in our DFT code (8 atoms): 8 s on 16 vCPUs (Intel Xeon).", "melt, quench and vibrations of the glass with PET-MAD, 6 runs (114 atoms): 889 to 2,690 s each on 4 vCPUs (AMD EPYC, Intel Xeon).", "r²SCAN relaxation of the glass in our DFT code, 6 runs (114 atoms): 213 to 522 s each on 16 vCPUs (AMD EPYC, Intel Xeon).", "levels of the glass in our DFT code, once with HSE06 and twice with dielectric-dependent PBE0, 6 runs (114 atoms): 243 to 444 s each on 16 vCPUs (AMD EPYC, Intel Xeon).", "melt and quench of the insulator on the channel with PET-MAD, 10 runs (277 atoms): 1,425 to 2,249 s each on 16 vCPUs (AMD EPYC).", "r²SCAN relaxation of the stack in our DFT code, 10 runs (373 atoms): 254 to 602 s each on 16 vCPUs (Intel Xeon)."]}